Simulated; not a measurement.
{"subject": "A step of wet etching: the Si–N bond of Si(OH)₃–NHSiH₃, attacked in water by NH₂O⁻, with 3 further water molecules", "context": "The cluster is a free molecule that stands for one site of silicon nitride, with no lattice to hold it. The etchant is met in alkalis with hydroxylamine. Clusters and etchants are crossed systematically, so this needn't be a workable etch, and one step's rate isn't a film's etch rate.", "cluster_smiles": "O[Si:1](O)(O)[NH:2][SiH3]", "etchant_smiles": "[O-:3]N", "numbered_atoms": "1 is the centre, 2 leaves it, and 3 or an atom like it attacks. Protons on N, O, S and halogens are free to move, so the names are of the starting forms.", "total_charge": -1, "method": {"search": "A learned potential (OrbMol-v2), with a correction for the solvent that we fitted to DFT, searched at random for the complexes, intermediates and saddles, with protons passing directly or by way of the other molecules. It kept only paths on which the named etchant breaks the named bond, though a water may bind the centre too, and which leave the cluster's other bonds whole. So an attack by another of the molecules, on another bond or on a capping group may be faster. Most of that search ran on a quicker network that we taught to copy the potential, which then refined the lowest. All structures are closed shells, so no path by way of radicals, or of the solid's own electrons and holes, was searched.", "structures_and_vibrations": "B3LYP-D4 in PySCF, in a C-PCM continuum of water with SMD's radii (but at least 2 Å for metals), then converged the lowest candidates, followed each saddle downhill to both its ends by relaxations in short steps, and gave the vibrations, by differences of its forces. Its basis is def2-SVP on H to F, and def2-TZVP on heavier atoms without the main groups' f functions, with diffuse functions on N, chalcogens and halogens. Every structure, vibration and energy here is from DFT or beyond. ", "energies": "Final energies are single points by PySCF, in the def2-TZVPD basis with density fitting, in SMD's continuum of water at 25 °C, with SMD18's radii for Br and I and at least 2 Å for each metal. Elements past Kr have def2's scalar-relativistic core potentials, and there is no other relativity, no spin–orbit coupling and no counterpoise correction. The second continuum is C-PCM, with 1.2 times the van der Waals radii (1.32 Å for H, and at least 2.4 Å for metals) and no surface tensions. The values in a vacuum are on the same structures. There most ions with two or more negative charges don't bind their last electrons, which only the basis holds in. CCSD(T) is a composite estimate of its basis limit in a vacuum, with ωB97M-V's solvation energy added: Hartree–Fock in quadruple zeta, MP2's correlation extrapolated from triple and quadruple zeta (both by PySCF), and Psi4's DLPNO-CCSD(T) less its local MP2 in triple zeta, with its normal cut-offs, but for a tight one on pairs and looser ones on triples. The bases are jun-cc-pV(n+d)Z for H, B to F and Al to Cl, cc-pwCVnZ for the d block, and aug-cc-pwCVnZ less its highest diffuse shell for the heavier p block, with core potentials from Cu on. The d block's outer cores and the heavier p block's d shells are correlated, and other cores are frozen. On 14 small reactions of ours, the local approximation was 0.014 eV (0.6% of their mean size) from canonical CCSD(T) on average, and at most 0.04 eV (3%), and bound every complex a little too weakly.", "charges_and_bond_orders": "Charges, Wiberg's bond orders (both in intrinsic atomic orbitals) and frontier levels are ωB97M-V's in SMD. Atoms are numbered by their lines in that point's own structure, and angles are in degrees.", "free_energies": "A free energy adds to each method's energy the zero-point and thermal terms of a rigid rotor and harmonic oscillator, with Grimme's free-rotor entropy for soft modes, at 1 mol/L. Each state is the lowest arrangement that was found for it, with no symmetry number or entropy of conformers, so values are for one bond. Changes of conformer and of hydrogen bonds, the moves of protons away from an intermediate's centre or within the reactants' and products' complexes, and a metal's uptake of water are all taken to be fast.", "barriers_and_rates": "The barrier is the largest rise in free energy along the path, from the separate reactants, their complex, or any intermediate that is reached before that rise's top. B3LYP-D4, with estimated thermal terms, judges which minima off the path are so reached. But where such a minimum seemed deep enough to raise the barrier, and its way in lay within about 30 kJ/mol of that top, ωB97M-V at 25 °C settles it for all methods. Every method's barrier is along the path that is lowest by ωB97M-V, which needn't be its own lowest. Rates are Eyring's, with no tunnelling or recrossing. The continuum is that of pure water at 25 °C at every temperature, which is a rough stand-in for a hot or concentrated bath, and its own entropy is counted in the energy. Bringing molecules together costs a gas's entropy here, so a barrier from the separate reactants probably grows too fast with temperature, by roughly 15 kJ/mol in 100 K, and these rates give no reliable activation energy."}, "known_errors": "These calculations missed their check against measurements, in every method. On 31 measured rates of molecules in water, ωB97M-V's barriers are 13 kJ/mol (17%) off on average, which is over a hundredfold in rate. It orders 49 of 53 clearly different pairs of molecules' rates rightly, but its differences are about as far off as the measured ones are large. Against 19 etch rates of Si, Ge and their compounds, each taken as one site's barrier, it's 27 kJ/mol (30%) off, and orders only 16 of 21 clear pairs rightly, so it doesn't predict selectivities. Its 22 activation energies are 30 kJ/mol (51%) too low on average. No molecule tested an oxidation, fluoride's attack on Si, or any bond of Si or Ge but Si–O, and nothing tested HfO₂, ZrO₂, a low-k film or any III–V compound but AlN. For Si–N bonds, ωB97M-V's barriers are 38 kJ/mol (40%) too low on average against six etch rates of silicon nitride, and they wrongly make it faster than silica in dilute HF. In our own tests, three new searches in place of the one, with an earlier and less thorough way of following them up, moved 102 barriers by 4 kJ/mol (6%) on average, 13 of them by over 10, and by at most 26. Converging and vibrating the structures again in a triple-zeta basis on every atom moved 21 smaller cases' barriers by 1.2 kJ/mol (1.4%) on average, and by at most 4. The forces leave out the grid's response. Adding it, on a finer grid, moved 34 structures' free energies by 0.3 kJ/mol on average (0.4% of a typical barrier), and by at most 3.", "separate_reactants": {"about": "The zero of every level is the cluster alone at 1 mol/L, and the etchant together with its waters at 1 mol/L, each in the continuum. The etchant's waters are arranged as in a further search, for forms with fewer hydrogen bonds, whose softer vibrations lower the free energy. ", "cluster": {"centre": "Si2", "centre's_charge": 1.91, "centre's_neighbours": [{"atoms": "Si2–N5", "group": "NH(Si), which leaves", "length_ang": 1.702, "bond_order": 0.78, "charge": -1.22, "hydrogen_bonds_accepted": 0}, {"atoms": "Si2–O1", "group": "OH", "length_ang": 1.643, "bond_order": 0.74, "charge": -0.91, "hydrogen_bonds_accepted": 0, "angle_from_the_leaving_atom": 114}, {"atoms": "Si2–O3", "group": "OH", "length_ang": 1.643, "bond_order": 0.74, "charge": -0.91, "hydrogen_bonds_accepted": 0, "angle_from_the_leaving_atom": 103}, {"atoms": "Si2–O4", "group": "OH", "length_ang": 1.643, "bond_order": 0.74, "charge": -0.91, "hydrogen_bonds_accepted": 0, "angle_from_the_leaving_atom": 115}], "highest_filled_eV": -9.897, "lowest_empty_eV": 0.642}, "etchant_with_its_waters": {"molecules": "H₂NO⁻ + 3 H₂O", "highest_filled_eV": -8.154, "imaginary_modes_counted_as_real_per_cm": ["20i"]}}, "mechanism": "associative: the centre takes a new group, and the bond breaks afterwards", "lowest_path_found": [{"point": "the reactants' complex", "molecules": "Si₂H₆NO₃⁻ + H₃NO + 3 H₂O", "free_energy_at_25_C_kJ_per_mol": {"ωB97M-V": -9.9, "PBE0-D3(BJ)": -14.8, "r²SCAN-D4": -16.1, "LC-ωPBE-D3(BJ)": -5.9, "ωB97M-V in C-PCM": -17.9}, "energy_without_thermal_terms_by_ωB97M-V_kJ_per_mol": -92.3, "centre": "Si2", "centre's_charge": 1.83, "centre's_neighbours": [{"atoms": "Si2–N5", "group": "NH(Si), which leaves", "length_ang": 1.728, "bond_order": 0.73, "charge": -1.21, "hydrogen_bonds_accepted": 0}, {"atoms": "Si2–O1", "group": "OH", "length_ang": 1.656, "bond_order": 0.73, "charge": -0.94, "hydrogen_bonds_accepted": 0, "angle_from_the_leaving_atom": 107}, {"atoms": "Si2–O3", "group": "OH", "length_ang": 1.676, "bond_order": 0.67, "charge": -0.92, "hydrogen_bonds_accepted": 1, "angle_from_the_leaving_atom": 110}, {"atoms": "Si2–O4", "group": "O", "length_ang": 1.597, "bond_order": 0.92, "charge": -1.09, "hydrogen_bonds_accepted": 2, "angle_from_the_leaving_atom": 110}]}, {"point": "saddle 1", "what": "Between the two ends of its descents, Si2–O7 forms.", "unstable_mode_per_cm": "147i", "that_mode_mostly_changes": ["Si2–O7"], "free_energy_at_25_C_kJ_per_mol": {"ωB97M-V": 27.3, "PBE0-D3(BJ)": 29.3, "r²SCAN-D4": 22.9, "LC-ωPBE-D3(BJ)": 32.8, "ωB97M-V in C-PCM": 24.7}, "energy_without_thermal_terms_by_ωB97M-V_kJ_per_mol": -54.6, "centre": "Si2", "centre's_charge": 1.83, "centre's_neighbours": [{"atoms": "Si2–N5", "group": "NH(Si), which leaves", "length_ang": 1.722, "bond_order": 0.74, "charge": -1.2, "hydrogen_bonds_accepted": 0}, {"atoms": "Si2–O1", "group": "OH", "length_ang": 1.691, "bond_order": 0.65, "charge": -0.93, "hydrogen_bonds_accepted": 0, "angle_from_the_leaving_atom": 96}, {"atoms": "Si2–O3", "group": "OH", "length_ang": 1.651, "bond_order": 0.76, "charge": -0.95, "hydrogen_bonds_accepted": 0, "angle_from_the_leaving_atom": 119}, {"atoms": "Si2–O4", "group": "OH", "length_ang": 1.669, "bond_order": 0.7, "charge": -0.91, "hydrogen_bonds_accepted": 1, "angle_from_the_leaving_atom": 118}, {"atoms": "Si2–O7", "group": "O(N)", "length_ang": 2.36, "bond_order": 0.21, "charge": -0.63, "hydrogen_bonds_accepted": 2, "angle_from_the_leaving_atom": 82}]}, {"point": "intermediate 1", "what": "an adduct", "molecules": "Si₂H₉N₂O₄⁻ + 3 H₂O", "free_energy_at_25_C_kJ_per_mol": {"ωB97M-V": -0.4, "PBE0-D3(BJ)": 4.4, "r²SCAN-D4": 2.2, "LC-ωPBE-D3(BJ)": 3.7, "ωB97M-V in C-PCM": -0.7}, "energy_without_thermal_terms_by_ωB97M-V_kJ_per_mol": -84.7, "centre": "Si2", "centre's_charge": 1.81, "centre's_neighbours": [{"atoms": "Si2–N5", "group": "NH(Si), which leaves", "length_ang": 1.737, "bond_order": 0.73, "charge": -1.19, "hydrogen_bonds_accepted": 0}, {"atoms": "Si2–O1", "group": "OH", "length_ang": 1.754, "bond_order": 0.56, "charge": -0.9, "hydrogen_bonds_accepted": 1, "angle_from_the_leaving_atom": 92}, {"atoms": "Si2–O3", "group": "OH", "length_ang": 1.688, "bond_order": 0.68, "charge": -0.92, "hydrogen_bonds_accepted": 1, "angle_from_the_leaving_atom": 122}, {"atoms": "Si2–O4", "group": "OH", "length_ang": 1.692, "bond_order": 0.68, "charge": -0.93, "hydrogen_bonds_accepted": 0, "angle_from_the_leaving_atom": 122}, {"atoms": "Si2–O7", "group": "O(N)", "length_ang": 1.899, "bond_order": 0.43, "charge": -0.62, "hydrogen_bonds_accepted": 1, "angle_from_the_leaving_atom": 85}]}, {"point": "saddle 2", "what": "Between the two ends of its descents, H15 moves from O10 to N5.", "unstable_mode_per_cm": "993i", "that_mode_mostly_changes": ["O10–H15", "N5–H15"], "free_energy_at_25_C_kJ_per_mol": {"ωB97M-V": 44.4, "PBE0-D3(BJ)": 43.9, "r²SCAN-D4": 34.1, "LC-ωPBE-D3(BJ)": 47.1, "ωB97M-V in C-PCM": 42.5}, "energy_without_thermal_terms_by_ωB97M-V_kJ_per_mol": -40.2, "centre": "Si2", "centre's_charge": 1.83, "centre's_neighbours": [{"atoms": "Si2–N5", "group": "NH₂(Si), which leaves", "length_ang": 1.933, "bond_order": 0.48, "charge": -1.05, "hydrogen_bonds_accepted": 0}, {"atoms": "Si2–O1", "group": "OH", "length_ang": 1.698, "bond_order": 0.65, "charge": -0.88, "hydrogen_bonds_accepted": 1, "angle_from_the_leaving_atom": 86}, {"atoms": "Si2–O3", "group": "OH", "length_ang": 1.687, "bond_order": 0.69, "charge": -0.92, "hydrogen_bonds_accepted": 0, "angle_from_the_leaving_atom": 88}, {"atoms": "Si2–O4", "group": "OH", "length_ang": 1.676, "bond_order": 0.71, "charge": -0.94, "hydrogen_bonds_accepted": 0, "angle_from_the_leaving_atom": 92}, {"atoms": "Si2–O7", "group": "O(N)", "length_ang": 1.775, "bond_order": 0.55, "charge": -0.69, "hydrogen_bonds_accepted": 0, "angle_from_the_leaving_atom": 175}], "other_changing_bonds": [{"atoms": "N5–H15", "length_ang": 1.247, "bond_order": 0.48}, {"atoms": "O10–H15", "length_ang": 1.274, "bond_order": 0.38}]}, {"point": "intermediate 2", "what": "an adduct", "molecules": "Si₂H₁₀N₂O₄ + OH⁻ + 2 H₂O", "free_energy_at_25_C_kJ_per_mol": {"ωB97M-V": 37.2, "PBE0-D3(BJ)": 39.7, "r²SCAN-D4": 32.6, "LC-ωPBE-D3(BJ)": 41.2, "ωB97M-V in C-PCM": 35.8}, "energy_without_thermal_terms_by_ωB97M-V_kJ_per_mol": -46.9, "centre": "Si2", "centre's_charge": 1.84, "centre's_neighbours": [{"atoms": "Si2–N5", "group": "NH₂(Si), which leaves", "length_ang": 2.035, "bond_order": 0.38, "charge": -0.96, "hydrogen_bonds_accepted": 0}, {"atoms": "Si2–O1", "group": "OH", "length_ang": 1.679, "bond_order": 0.68, "charge": -0.91, "hydrogen_bonds_accepted": 0, "angle_from_the_leaving_atom": 84}, {"atoms": "Si2–O3", "group": "OH", "length_ang": 1.681, "bond_order": 0.69, "charge": -0.93, "hydrogen_bonds_accepted": 0, "angle_from_the_leaving_atom": 84}, {"atoms": "Si2–O4", "group": "OH", "length_ang": 1.654, "bond_order": 0.75, "charge": -0.97, "hydrogen_bonds_accepted": 0, "angle_from_the_leaving_atom": 90}, {"atoms": "Si2–O7", "group": "O(N)", "length_ang": 1.757, "bond_order": 0.57, "charge": -0.68, "hydrogen_bonds_accepted": 0, "angle_from_the_leaving_atom": 173}]}, {"point": "saddle 3", "what": "Between the two ends of its descents, Si2–N5 breaks and H14 moves from O4 to O10.", "unstable_mode_per_cm": "811i", "that_mode_mostly_changes": ["O10–H14", "O4–H14"], "free_energy_at_25_C_kJ_per_mol": {"ωB97M-V": 35.0, "PBE0-D3(BJ)": 38.0, "r²SCAN-D4": 27.5, "LC-ωPBE-D3(BJ)": 39.8, "ωB97M-V in C-PCM": 38.4}, "energy_without_thermal_terms_by_ωB97M-V_kJ_per_mol": -45.0, "note": "By ωB97M-V, with the thermal terms, it lies under a neighbouring minimum, and so is no barrier from that side.", "centre": "Si2", "centre's_charge": 1.83, "centre's_neighbours": [{"atoms": "Si2–N5", "group": "NH₂(Si), which leaves", "length_ang": 2.137, "bond_order": 0.31, "charge": -0.95, "hydrogen_bonds_accepted": 0}, {"atoms": "Si2–O1", "group": "OH", "length_ang": 1.694, "bond_order": 0.64, "charge": -0.89, "hydrogen_bonds_accepted": 1, "angle_from_the_leaving_atom": 82}, {"atoms": "Si2–O3", "group": "OH", "length_ang": 1.681, "bond_order": 0.69, "charge": -0.92, "hydrogen_bonds_accepted": 0, "angle_from_the_leaving_atom": 82}, {"atoms": "Si2–O4", "group": "OH", "length_ang": 1.617, "bond_order": 0.86, "charge": -1.05, "hydrogen_bonds_accepted": 0, "angle_from_the_leaving_atom": 89}, {"atoms": "Si2–O7", "group": "O(N)", "length_ang": 1.755, "bond_order": 0.57, "charge": -0.68, "hydrogen_bonds_accepted": 0, "angle_from_the_leaving_atom": 170}], "other_changing_bonds": [{"atoms": "O4–H14", "length_ang": 1.183, "bond_order": 0.45}, {"atoms": "O10–H14", "length_ang": 1.243, "bond_order": 0.41}]}, {"point": "the products' complex", "molecules": "SiH₄NO₄⁻ + SiH₅N + 3 H₂O", "free_energy_at_25_C_kJ_per_mol": {"ωB97M-V": -23.8, "PBE0-D3(BJ)": -25.3, "r²SCAN-D4": -31.0, "LC-ωPBE-D3(BJ)": -16.9, "ωB97M-V in C-PCM": -28.3}, "energy_without_thermal_terms_by_ωB97M-V_kJ_per_mol": -103.6, "centre": "Si2", "centre's_charge": 1.86, "centre's_neighbours": [{"atoms": "Si2–N5", "group": "NH₂(Si), which leaves", "length_ang": 3.714, "bond_order": 0, "charge": -1.01, "hydrogen_bonds_accepted": 1}, {"atoms": "Si2–O1", "group": "OH", "length_ang": 1.658, "bond_order": 0.72, "charge": -0.94, "hydrogen_bonds_accepted": 0}, {"atoms": "Si2–O3", "group": "OH", "length_ang": 1.639, "bond_order": 0.75, "charge": -0.95, "hydrogen_bonds_accepted": 0}, {"atoms": "Si2–O4", "group": "O", "length_ang": 1.586, "bond_order": 0.96, "charge": -1.09, "hydrogen_bonds_accepted": 2}, {"atoms": "Si2–O7", "group": "O(N)", "length_ang": 1.697, "bond_order": 0.61, "charge": -0.68, "hydrogen_bonds_accepted": 0}]}], "barrier": {"at_25_C_kJ_per_mol": {"ωB97M-V": 54.3, "PBE0-D3(BJ)": 58.7, "r²SCAN-D4": 50.2, "LC-ωPBE-D3(BJ)": 53.0, "ωB97M-V in C-PCM": 60.3}, "range_over_the_methods_kJ_per_mol": 10.1, "that_range_as_percent_of_ωB97M-V's_barrier": 19, "by_ωB97M-V_it_runs": "from the reactants' complex to saddle 2", "its_parts_by_ωB97M-V_kJ_per_mol": {"energy_in_a_vacuum": 60.9, "the_continuum": -8.8, "zero_point_energy": -5.5, "thermal_enthalpy": -4.7, "minus_T_times_entropy": 12.5}, "the_same_rise_by_the_structures'_B3LYP-D4_kJ_per_mol": 75.8}, "rates": [{"celsius": 25, "barrier_by_ωB97M-V_kJ_per_mol": 54.3, "log10_of_the_rate_per_second_with_1_mol_per_L_of_etchant": {"ωB97M-V": 3.3, "PBE0-D3(BJ)": 2.5, "r²SCAN-D4": 4.0, "LC-ωPBE-D3(BJ)": 3.5, "ωB97M-V in C-PCM": 2.2}, "log10_of_the_dilute_rate_constant_from_the_separate_reactants_by_ωB97M-V_L_per_mol_s": 5.0}, {"celsius": 80, "barrier_by_ωB97M-V_kJ_per_mol": 57.7, "log10_of_the_rate_per_second_with_1_mol_per_L_of_etchant": {"ωB97M-V": 4.3, "PBE0-D3(BJ)": 4.0, "r²SCAN-D4": 5.2, "LC-ωPBE-D3(BJ)": 3.9, "ωB97M-V in C-PCM": 3.7}}], "net_reaction": {"about": "That bond's reaction with the neutral reagent, between separate molecules in the continuum with no explicit water, each at 1 mol/L but for water, which is pure. Against eight measured equilibria, ωB97M-V's net reactions are 28 kJ/mol (109%) too favourable for the four in which HF replaces a borate's OH, and 6 (47%) off on average for the rest.", "smiles": "NO + O[Si](O)(O)N[SiH3] >> NO[Si](O)(O)O + N[SiH3]", "free_energy_at_25_C_kJ_per_mol": {"ωB97M-V": -23.4, "PBE0-D3(BJ)": -19.6, "r²SCAN-D4": -26.5, "LC-ωPBE-D3(BJ)": -17.9, "CCSD(T)": -23.5, "ωB97M-V in C-PCM": -24.6}, "energy_without_thermal_terms_by_ωB97M-V_kJ_per_mol": -19.0}, "other_saddles_or_held_points": {"about": "These are the structures' own B3LYP-D4 energies, with no thermal terms, above the reactants' complex. None is on the paths above.", "list": [{"between": ["the products' complex", "an adduct"], "is_a_saddle": true, "energy_kJ_per_mol": 59.4, "changing_bonds_ang": ["Si–N 2.35"]}, {"between": ["the products' complex", "intermediate 1"], "is_a_saddle": true, "energy_kJ_per_mol": 88.9, "changing_bonds_ang": ["Si–N 1.94", "N–H 1.23", "O–H 1.30"]}, {"between": ["intermediate 1", "an adduct"], "is_a_saddle": true, "energy_kJ_per_mol": 90.8, "changing_bonds_ang": ["N–H 1.21", "O–H 1.69", "O–H 1.32"]}]}, "starts_in_the_search": 9441, "series": ["Si–NHSiH₃, with NH₂ or OH on the centre, in which what changes is the number of OH groups on the centre", "Si–NHSiH₃, with OH or F on the centre, in which what changes is the number of F groups on the centre", "Si(OH)–NHSiH₃, with OH or NHSiH₃ on the centre, in which what changes is the number of NHSiH₃ groups on the centre", "Si(OH)₃ bound to N, in which what changes is the group that leaves", "Si(OH)₃ bound to SiH₃ through a bridge, in which what changes is the bridge", "Si(OH)₃–NHSiH₃ with each etchant"], "structures_ang": {"the separate cluster": ["O 0.000 -0.064 -2.437", "Si -0.489 0.270 -0.905", "O 0.130 1.678 -0.326", "O -2.114 0.338 -1.137", "N 0.019 -0.865 0.258", "Si 0.918 -0.615 1.723", "H 0.947 -0.204 -2.588", "H -0.049 2.507 -0.793", "H -2.675 0.465 -0.358", "H -0.240 -1.836 0.075", "H 2.266 -0.049 1.460", "H 1.068 -1.937 2.377", "H 0.219 0.311 2.650"], "the reactants' complex": ["O -1.277 -0.466 -1.764", "Si -0.817 0.289 -0.364", "O -0.810 -0.926 0.790", "O 0.604 1.017 -0.405", "N -2.049 1.444 0.000", "Si -1.831 3.125 0.317", "O 1.788 0.959 1.912", "N 1.029 -0.020 2.622", "O 2.451 -0.273 -1.750", "O 0.136 -3.374 0.069", "O 0.692 -2.304 -2.446", "H -0.651 -1.157 -2.089", "H -0.203 -0.681 1.553", "H 1.347 1.008 0.998", "H -3.004 1.097 0.095", "H -1.238 3.854 -0.836", "H -3.163 3.714 0.607", "H -0.944 3.386 1.484", "H 0.672 0.444 3.463", "H 1.700 -0.721 2.950", "H 1.756 0.264 -1.247", "H 2.698 0.274 -2.509", "H -0.606 -3.997 0.050", "H -0.259 -2.510 0.358", "H 1.406 -1.648 -2.254", "H 0.575 -2.798 -1.603"], "saddle 1": ["O 0.204 -2.736 1.208", "Si -0.244 -1.405 0.266", "O -1.130 -2.132 -0.922", "O -1.115 -0.570 1.419", "N 1.358 -0.878 -0.081", "Si 2.836 -1.426 0.614", "O -0.784 0.482 -1.045", "N -1.119 0.061 -2.365", "O 0.701 2.542 -0.562", "O -2.863 1.301 0.225", "O 0.463 1.768 2.136", "H -0.485 -3.099 1.781", "H -1.289 -1.500 -1.685", "H -1.802 0.055 1.103", "H 1.427 -0.072 -0.696", "H 3.924 -0.573 0.066", "H 2.871 -1.313 2.097", "H 3.157 -2.840 0.282", "H -1.896 0.644 -2.694", "H -0.325 0.285 -2.976", "H 0.106 1.767 -0.842", "H 0.194 3.342 -0.765", "H -2.674 2.182 0.581", "H -2.067 1.074 -0.366", "H -0.032 0.935 2.003", "H 0.582 2.109 1.220"], "intermediate 1": ["O -2.072 -0.356 1.081", "Si -0.554 0.389 0.615", "O -1.226 1.153 -0.733", "O -0.502 1.306 2.036", "N 0.230 -1.156 0.495", "Si 1.797 -1.411 -0.165", "O 1.147 1.092 0.146", "N 1.238 1.920 -1.007", "O 3.085 1.761 1.865", "O -2.239 -0.684 -2.556", "O -2.989 -2.383 -0.418", "H -2.776 0.280 1.266", "H -0.502 1.664 -1.182", "H 0.264 1.895 2.067", "H -0.307 -1.982 0.753", "H 1.937 -2.895 -0.304", "H 2.014 -0.861 -1.531", "H 2.942 -0.990 0.686", "H 1.673 2.797 -0.706", "H 1.908 1.467 -1.638", "H 3.636 0.972 1.976", "H 2.368 1.471 1.237", "H -1.874 0.006 -1.955", "H -2.564 -1.367 -1.931", "H -2.689 -1.640 0.178", "H -3.945 -2.451 -0.275"], "saddle 2": ["O -0.973 0.208 -0.799", "Si -0.672 0.363 0.865", "O -1.320 1.634 1.766", "O 0.394 -0.716 1.576", "N 0.772 1.548 0.367", "Si 0.543 2.687 -0.954", "O -2.087 -0.600 1.337", "N -2.102 -1.967 0.917", "O 1.208 -1.108 -2.016", "O 2.617 -0.124 0.049", "O -0.287 -3.237 -0.857", "H -1.752 -0.327 -1.009", "H -2.141 1.386 2.218", "H 1.321 -0.629 1.266", "H 1.749 0.802 0.156", "H 0.860 2.035 -2.244", "H -0.830 3.243 -1.002", "H 1.488 3.819 -0.759", "H -3.074 -2.154 0.651", "H -1.947 -2.522 1.765", "H 0.414 -0.586 -1.770", "H 1.873 -0.805 -1.342", "H 3.496 0.271 0.137", "H 1.048 2.059 1.211", "H 0.299 -2.562 -1.262", "H -0.897 -2.717 -0.269"], "intermediate 2": ["O -1.135 0.395 -0.723", "Si -0.778 0.417 0.918", "O -1.404 1.626 1.904", "O 0.439 -0.568 1.451", "N 0.596 1.825 0.397", "Si 0.181 2.955 -0.916", "O -2.083 -0.646 1.420", "N -2.036 -1.976 0.894", "O 1.884 -1.780 -1.796", "O 2.548 -0.083 0.019", "O -0.681 -2.841 -1.453", "H -1.850 -0.210 -0.966", "H -2.188 1.339 2.396", "H 1.335 -0.436 0.994", "H 1.467 1.281 0.163", "H 0.469 2.309 -2.212", "H -1.233 3.367 -0.811", "H 1.038 4.160 -0.774", "H -3.017 -2.261 0.813", "H -1.645 -2.563 1.638", "H 2.510 -2.519 -1.774", "H 2.210 -1.129 -1.071", "H 3.441 -0.111 0.389", "H 0.826 2.338 1.255", "H 0.211 -2.429 -1.511", "H -1.106 -2.459 -0.643"], "saddle 3": ["O -0.911 0.252 -0.809", "Si -0.670 0.341 0.865", "O -1.321 1.656 1.685", "O 0.515 -0.553 1.506", "N 0.783 1.796 0.282", "Si 0.352 2.889 -1.054", "O -2.063 -0.630 1.310", "N -2.005 -2.011 0.938", "O 1.348 -1.035 -1.922", "O 2.655 -0.561 0.366", "O -0.274 -3.192 -0.977", "H -1.667 -0.301 -1.057", "H -2.144 1.432 2.144", "H 1.579 -0.579 0.988", "H 1.642 1.272 0.073", "H 0.658 2.214 -2.330", "H -1.075 3.256 -0.959", "H 1.168 4.126 -0.952", "H -2.973 -2.267 0.725", "H -1.774 -2.524 1.796", "H 0.555 -0.504 -1.701", "H 1.930 -0.909 -1.117", "H 3.215 -1.268 0.717", "H 0.990 2.314 1.142", "H 0.337 -2.509 -1.328", "H -0.852 -2.704 -0.333"], "the products' complex": ["O -1.583 1.199 1.671", "Si -1.024 0.237 0.442", "O -1.619 0.925 -0.921", "O 0.541 -0.015 0.476", "N 0.075 0.619 -3.085", "Si 1.069 2.042 -3.223", "O -1.885 -1.224 0.518", "N -1.624 -2.008 1.698", "O 1.603 -1.463 -1.438", "O 1.818 -0.078 2.753", "O -0.736 -0.400 3.855", "H -1.356 0.857 2.563", "H -1.049 0.829 -1.739", "H 2.207 0.798 2.891", "H 0.563 -0.216 -2.735", "H 2.179 1.930 -4.209", "H 0.200 3.172 -3.633", "H 1.658 2.310 -1.890", "H -0.988 -2.755 1.399", "H -2.516 -2.469 1.898", "H 1.189 -0.936 -0.683", "H 1.214 -2.347 -1.368", "H 1.352 -0.023 1.854", "H -0.460 0.365 -3.918", "H 0.217 -0.281 3.634", "H -1.046 -1.066 3.187"]}, "run_times": ["search by a learned potential (OrbMol-v2) plus a model of solvation (26 atoms): 626 s on 32 vCPUs (AMD EPYC).", "convergence of saddles, with the descents to their ends, by B3LYP-D4 in C-PCM water, in PySCF, 7 runs (26 atoms): 497 to 1,667 s each on 8 vCPUs (AMD EPYC).", "relaxation of the lowest candidates by B3LYP-D4 in C-PCM water, in PySCF, 5 runs (26 atoms): 73 to 421 s each on 8 vCPUs (AMD EPYC, Intel Xeon).", "vibrations by B3LYP-D4 in C-PCM water, in PySCF, 7 runs (26 atoms): 607 to 1,121 s each on 16 vCPUs (AMD EPYC, Intel Xeon).", "def2-TZVPD single points in PySCF, in four functionals in SMD water, and in ωB97M-V also in C-PCM and a vacuum, 16 runs (5 to 26 atoms): 28 to 906 s each on 4 vCPUs (AMD EPYC).", "search by a learned potential (OrbMol-v2) plus a model of solvation, 3 runs (11 to 13 atoms): 87 to 217 s each on 16 vCPUs (AMD EPYC).", "relaxation of the lowest candidates by B3LYP-D4 in C-PCM water, in PySCF, 5 runs (5 to 13 atoms): 19 to 172 s each on 4 vCPUs (AMD EPYC).", "vibrations by B3LYP-D4 in C-PCM water, in PySCF, 5 runs (5 to 13 atoms): 15 to 272 s each on 4 vCPUs (AMD EPYC).", "search by a learned potential (OrbMol-v2) plus a model of solvation, 2 runs (5 to 7 atoms): 22 to 72 s each on 4 vCPUs (AMD EPYC)."]}